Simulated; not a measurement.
{"formula": "AgMoF6", "space_group": "P-1", "property": "refractive index and optical absorption", "method": {"name": "r²SCAN+U by independent particles, moved to HSE06's gap, without excitons, local fields, phonons or spin–orbit coupling", "program": "dft", "known_error": "We have no test on magnets, and in our tests on 54 other crystals with direct gaps over 1.2 eV, it missed the refractive index measured below the gap by 3% on average."}, "notes": ["In a magnet one shift for all transitions is crude, and those within an ion's own shell, which colour many such crystals, are missing.", "The onsets share the error of HSE06's gap. In our one test on a magnet of a 4d or 5d metal HSE06's gap was about 2 eV wider than the measured one, and in 44 magnetic insulators of 3d metals it missed by 0.7 eV on average.", "The remaining notes are on the crystal's structure and ground state.", "The gap in r²SCAN+U may be too narrow, but a U on Mo or W can also open a gap in a crystal that is really a metal.", "r²SCAN+U can choose the wrong magnetic order, or give one to a crystal that really has none.", "A U can give moments to a compound with one d electron that really has none, as it does the metal SrVO₃, and VO₂, whose ions really pair.", "With a U, an order of the d orbitals can distort a crystal far more than it really does."], "caution": "Some of these results are doubtful; see the notes after them.", "values": {"refractive_index_at_long_wavelengths": 1.74, "electronic_permittivity": 3.02, "refractive_index_at_589_nm": 1.95, "refractive_index_at_589_nm_by_polarisation": {"at 40° from a": 1.83, "at 6° from b": 1.95, "at 44° from c": 2.06}, "birefringence_at_long_wavelengths": 0.094, "birefringence_at_589_nm": 0.229, "abbe_number": null, "onset_of_direct_absorption_at_1_per_μm_eV": 2.11, "onset_above_band_gap_eV": 0.22, "onset_of_direct_absorption_at_10_per_μm_eV": 2.65, "direct_absorption_at_589_nm_per_μm": 0.89, "efficiency_of_an_ideal_solar_cell_0.5_μm_thick_by_direct_absorption_percent": 17.9}, "structure": {"cell": {"a": 5.11, "b": 5.252, "c": 6.049, "alpha": 64.77, "beta": 65.17, "gamma": 61.33}, "sites": [["Ag", "1a", 0, 0, 0], ["Mo", "1h", 0.5, 0.5, 0.5], ["F", "2i", 0.1225, 0.448, 0.7114], ["F", "2i", 0.287, 0.8678, 0.2821], ["F", "2i", 0.4367, 0.7166, 0.709]], "relaxed_in": "r²SCAN+U (U = 2.7 eV on Mo)", "starting_structure": "a calculated one from the Open Quantum Materials Database"}, "ground_state": {"method": "r²SCAN+U", "program": "dft", "energy_above_hull_meV_per_atom": 0, "magnetic_order": "ferromagnetic", "kind_of_order_is_decided_in_this_method": false}, "notes_on_the_results": {"notes": ["Every transition is moved up by 0.76 eV, which makes the least direct gap 1.98 eV, as in HSE06. The band gap in HSE06 is 1.89 eV, and without phonons nothing is absorbed between the two.", "The transition across r²SCAN+U's least direct gap, at Γ, is forbidden or nearly so: its Kane energy 2|p|²/m is under 0.01 eV. No transition at that point up to 3.0 eV higher has a mean Kane energy of 1 eV.", "Some polarisation reaches 1 per μm at 2.07 eV, and at 2.18 eV all of them do, a spread of 0.11 eV. The first polarisation lies at 42° from b and the last at 52° from a, 83° apart.", "Up to 9 eV, the mean ε₂, smoothed by 0.1 eV, has 5 peaks, of which the lowest in energy and the most prominent are 1.3 at 2.7 eV, 2.1 at 3.3 eV, 0.74 at 3.9 eV and 3.4 at 6.7 eV.", "Light of 589 nm lies above the direct gap, so the index there is the real part of a complex one, which we haven't tested and which can change fast with the wavelength. The mean index rises by 0.1504 from 656 to 486 nm, for an Abbe number of 6.3, which doesn't count, since the crystal absorbs at or near those wavelengths.", "Sunlight (AM1.5G) offers 17.2 mA/cm² above the band gap of 1.89 eV, of which a film 500 nm thick on a mirror, with no reflection at its front, absorbs 12.3 by direct transitions. With only the radiative loss of a perfect absorber with that gap, a film's efficiency would be 17.9%.", "The remaining notes are on the crystal's structure and ground state.", "The crystal's relaxation began in space group R-3 with 8 atoms in the primitive cell, and didn't keep that symmetry.", "The magnetic order is undecided, since the lowest states are too close to rank with confidence.", "The gap depends on the order: in r²SCAN+U and on the same k-points, another state, with opposed spins and no net moment, has a gap that is 0.25 eV wider."]}, "run_times": {"this_property": ["HSE06 single point with band energies (8 atoms, 60 k-points, bands at 7 k-points, spin-polarised): 24 s on 16 vCPUs (AMD EPYC).", "r²SCAN+U single point with independent-particle optics (8 atoms, 288 k-points, 144-point k-mesh for the optics, 70 bands, k·p interpolation between the k-points, spin-polarised): 33 s on 16 vCPUs (AMD EPYC).", "r²SCAN+U single point with independent-particle optics (8 atoms, 288 k-points, 1 k-point for the optics, 17 empty bands, spin-polarised): 29 s on 16 vCPUs (AMD EPYC).", "Together these used 23 vCPU-minutes."]}}